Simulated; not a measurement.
{"material": "amorphous Ho₀.₇Ta₀.₃O₁.₈ on 4H-SiC", "family": "amorphous insulators on GaN and silicon carbide", "design": {"channel": "4H-SiC", "host": "Ho", "guest": "Ta", "share": 0.3, "nitrogen": 0}, "what": "one periodic stack of partly crystallised Ho₀.₇Ta₀.₃O₁.₈ and 4H-SiC(0001), with two interfaces", "formula": "Ho21Ta9C120H24O66Si120", "method": "Quenched from the melt with the learned potential PET-MAD, and partly relaxed in r²SCAN (our DFT code) with the channel's inner planes held. The barriers use this stack's line-up, HSE06 edges for the channel, and dielectric-dependent PBE0 edges for the vibrating glass. The channel is two mirrored halves, whose backs are capped with hydrogen and face each other across a gap.", "check_against_measurements": {"summary": "Barriers for holes were compared with 18 photoemission values from three groups, mostly of simple oxides on GaN. A change of insulator within one group's values was 0.63 eV off, against 1.03 eV for predicting no change, but among the metal oxides alone it was hardly better than predicting no change. Barriers for electrons failed the same check (1.6 eV off, no better than no change), and oxynitrides, the interface's own dipole and the other properties are unchecked.", "properties": {"barrier for holes": {"bar": "missed, with an error in a change of 0.63 eV, where 0.5 was allowed and predicting no change gives 1.03", "least_change_taken_as_resolved": "0.65 eV"}}, "failed": {"barrier for electrons": "an error in a change of 1.63 eV, against a bar of 0.50 and 1.60 for predicting no change"}}, "known_limit": "Against 12 measured cases on GaN and SiC, ten of this method's conduction edges were within about 0.8 eV, as often high as low. MgO's was about 3 eV too low, and that of an oxide of Al and Ti 1.5 eV too high. So a change in the barrier for electrons between insulators was no better than predicting none. Where our DFT code holds a lanthanide's 4f shell in the core, it uses pslibrary's PAW files with an added f projector. That projector was set by agreement with VASP, so a repeat in VASP isn't wholly independent.", "caveats": ["The learned potential treated Ho as Y. DFT has Ho with its 4f shell in the core, so the edges leave out any 4f levels.", "By our own rule, a cell is partly crystallised if its cations' strongest Bragg peak is over half a perfect crystal's. Glassy ones have 0.15 to 0.4 of it, and some lie between.", "The hybrid's gaps of these glasses can miss those of real films by about 2 eV either way. Silica's is 9.9 eV against a measured 8.9 (Afanas'ev and Stesmans, 2000), and MgO's barriers on GaN are 2.3 eV for holes and 0.1 for electrons, against a measured 1.2 and 2.8 (Supardan and colleagues, 2019)."], "quench_ps": 13.8, "partly_crystallised": true, "strongest_bragg_peak_of_the_cations": 0.525, "barriers_ev": {"electrons": 0.153, "holes": 2.757}, "r2scan_gap_at_one_k_point_ev": 2.121, "largest_force_left_ev_angstrom": 0.126, "structure_from_learned_potential": {"lattice_angstrom": [[9.228, 5.328, 0.0], [-9.228, 5.328, 0.0], [0.0, 0.0, 44.356]], "sites_fractional": [["Si", 0.9977, 0.4954, 0.6161], ["Si", 0.1675, 0.8425, 0.6177], ["Si", 0.9961, 0.9981, 0.6174], ["Si", 0.1646, 0.3262, 0.6182], ["Si", 0.3273, 0.6658, 0.6201], ["Si", 0.3393, 0.1699, 0.6168], ["Si", 0.5027, 0.5031, 0.6193], ["Si", 0.6682, 0.8349, 0.6189], ["Si", 0.5034, 0.0008, 0.6184], ["Si", 0.6698, 0.3353, 0.6181], ["Si", 0.8393, 0.6688, 0.6193], ["Si", 0.8318, 0.1643, 0.6176], ["C", 0.1646, 0.6694, 0.6045], ["C", 0.3383, 0.0026, 0.6036], ["C", 0.1688, 0.1637, 0.6035], ["C", 0.3325, 0.5002, 0.6052], ["C", 0.4983, 0.8313, 0.6053], ["C", 0.5038, 0.3374, 0.604], ["C", 0.67, 0.6689, 0.6051], ["C", 0.8308, 0.9995, 0.6031], ["C", 0.6671, 0.1676, 0.6036], ["C", 0.8333, 0.5, 0.6034], ["C", 0.9999, 0.8342, 0.603], ["C", 0.9998, 0.3294, 0.6034], ["Si", 0.1665, 0.6674, 0.5615], ["Si", 0.3342, 0.0003, 0.561], ["Si", 0.1672, 0.1662, 0.5611], ["Si", 0.3332, 0.5003, 0.562], ["Si", 0.4995, 0.8327, 0.5618], ["Si", 0.5007, 0.3344, 0.5612], ["Si", 0.6674, 0.6673, 0.5619], ["Si", 0.8326, 0.9997, 0.561], ["Si", 0.6666, 0.1669, 0.5611], ["Si", 0.8329, 0.5, 0.5611], ["Si", 0.9996, 0.8331, 0.561], ["Si", 0.9999, 0.3322, 0.561], ["C", 0.1667, 0.5, 0.547], ["C", 0.3333, 0.8333, 0.547], ["C", 0.1667, 1.0, 0.547], ["C", 0.3333, 0.3333, 0.547], ["C", 0.5, 0.6667, 0.547], ["C", 0.5, 0.1667, 0.547], ["C", 0.6667, 0.5, 0.547], ["C", 0.8333, 0.8333, 0.547], ["C", 0.6667, 1.0, 0.547], ["C", 0.8333, 0.3333, 0.547], ["C", 0.0, 0.6667, 0.547], ["C", 0.0, 0.1667, 0.547], ["Si", 0.1667, 0.5, 0.5043], ["Si", 0.3333, 0.8333, 0.5043], ["Si", 0.1667, 1.0, 0.5043], ["Si", 0.3333, 0.3333, 0.5043], ["Si", 0.5, 0.6667, 0.5043], ["Si", 0.5, 0.1667, 0.5043], ["Si", 0.6667, 0.5, 0.5043], ["Si", 0.8333, 0.8333, 0.5043], ["Si", 0.6667, 1.0, 0.5043], ["Si", 0.8333, 0.3333, 0.5043], ["Si", 0.0, 0.6667, 0.5043], ["Si", 0.0, 0.1667, 0.5043], ["C", 0.1667, 0.6667, 0.4901], ["C", 0.3333, 0.0, 0.4901], ["C", 0.1667, 0.1667, 0.4901], ["C", 0.3333, 0.5, 0.4901], ["C", 0.5, 0.8333, 0.4901], ["C", 0.5, 0.3333, 0.4901], ["C", 0.6667, 0.6667, 0.4901], ["C", 0.8333, 0.0, 0.4901], ["C", 0.6667, 0.1667, 0.4901], ["C", 0.8333, 0.5, 0.4901], ["C", 0.0, 0.8333, 0.4901], ["C", 0.0, 0.3333, 0.4901], ["Si", 0.1667, 0.6667, 0.4475], ["Si", 0.3333, 0.0, 0.4475], ["Si", 0.1667, 0.1667, 0.4475], ["Si", 0.3333, 0.5, 0.4475], ["Si", 0.5, 0.8333, 0.4475], ["Si", 0.5, 0.3333, 0.4475], ["Si", 0.6667, 0.6667, 0.4475], ["Si", 0.8333, 0.0, 0.4475], ["Si", 0.6667, 0.1667, 0.4475], ["Si", 0.8333, 0.5, 0.4475], ["Si", 0.0, 0.8333, 0.4475], ["Si", 0.0, 0.3333, 0.4475], ["C", 1.0, 0.5, 0.4335], ["C", 0.1667, 0.8333, 0.4335], ["C", 0.0, 0.0, 0.4335], ["C", 0.1667, 0.3333, 0.4335], ["C", 0.3333, 0.6667, 0.4335], ["C", 0.3333, 0.1667, 0.4335], ["C", 0.5, 0.5, 0.4335], ["C", 0.6667, 0.8333, 0.4335], ["C", 0.5, 1.0, 0.4335], ["C", 0.6667, 0.3333, 0.4335], ["C", 0.8333, 0.6667, 0.4335], ["C", 0.8333, 0.1667, 0.4335], ["Si", 1.0, 0.5, 0.3908], ["Si", 0.1667, 0.8333, 0.3908], ["Si", 0.0, 0.0, 0.3908], ["Si", 0.1667, 0.3333, 0.3908], ["Si", 0.3333, 0.6667, 0.3908], ["Si", 0.3333, 0.1667, 0.3908], ["Si", 0.5, 0.5, 0.3908], ["Si", 0.6667, 0.8333, 0.3908], ["Si", 0.5, 1.0, 0.3908], ["Si", 0.6667, 0.3333, 0.3908], ["Si", 0.8333, 0.6667, 0.3908], ["Si", 0.8333, 0.1667, 0.3908], ["C", 0.1667, 0.6667, 0.3765], ["C", 0.3333, 0.0, 0.3765], ["C", 0.1667, 0.1667, 0.3765], ["C", 0.3333, 0.5, 0.3765], ["C", 0.5, 0.8333, 0.3765], ["C", 0.5, 0.3333, 0.3765], ["C", 0.6667, 0.6667, 0.3765], ["C", 0.8333, 0.0, 0.3765], ["C", 0.6667, 0.1667, 0.3765], ["C", 0.8333, 0.5, 0.3765], ["C", 0.0, 0.8333, 0.3765], ["C", 0.0, 0.3333, 0.3765], ["H", 0.1667, 0.6667, 0.3524], ["H", 0.3333, 0.0, 0.3524], ["H", 0.1667, 0.1667, 0.3524], ["H", 0.3333, 0.5, 0.3524], ["H", 0.5, 0.8333, 0.3524], ["H", 0.5, 0.3333, 0.3524], ["H", 0.6667, 0.6667, 0.3524], ["H", 0.8333, 0.0, 0.3524], ["H", 0.6667, 0.1667, 0.3524], ["H", 0.8333, 0.5, 0.3524], ["H", 0.0, 0.8333, 0.3524], ["H", 0.0, 0.3333, 0.3524], ["Si", 0.9986, 0.5121, 0.9998], ["Si", 0.1696, 0.844, 0.9981], ["Si", 0.008, 0.0051, 0.9976], ["Si", 0.1634, 0.338, 0.9998], ["Si", 0.3336, 0.6663, 0.9996], ["Si", 0.3383, 0.1735, 0.0017], ["Si", 0.5014, 0.5021, 0.0009], ["Si", 0.6621, 0.833, 0.9991], ["Si", 0.4946, 0.9932, 0.0006], ["Si", 0.6687, 0.3416, 0.0008], ["Si", 0.8285, 0.6723, 0.0015], ["Si", 0.8326, 0.1699, 0.9984], ["C", 0.1699, 0.6749, 0.0127], ["C", 0.3342, 0.0036, 0.0142], ["C", 0.168, 0.1717, 0.0134], ["C", 0.3313, 0.5008, 0.0143], ["C", 0.4979, 0.8317, 0.0147], ["C", 0.5018, 0.3369, 0.0155], ["C", 0.6632, 0.6707, 0.0154], ["C", 0.8359, 0.0024, 0.0116], ["C", 0.6641, 0.1659, 0.0128], ["C", 0.8333, 0.5066, 0.0152], ["C", 0.0026, 0.8387, 0.0137], ["C", 0.9965, 0.3388, 0.0132], ["Si", 0.1673, 0.6685, 0.0561], ["Si", 0.3332, 0.0001, 0.0568], ["Si", 0.1664, 0.1673, 0.0565], ["Si", 0.3328, 0.5002, 0.0567], ["Si", 0.4996, 0.8326, 0.057], ["Si", 0.5004, 0.334, 0.0573], ["Si", 0.6659, 0.6676, 0.0571], ["Si", 0.8342, 0.0002, 0.0556], ["Si", 0.6663, 0.1663, 0.0562], ["Si", 0.8334, 0.5011, 0.0571], ["Si", 0.0009, 0.8347, 0.0563], ["Si", 0.9991, 0.3343, 0.0562], ["C", 0.1667, 0.5, 0.0708], ["C", 0.3333, 0.8333, 0.0708], ["C", 0.1667, 1.0, 0.0708], ["C", 0.3333, 0.3333, 0.0708], ["C", 0.5, 0.6667, 0.0708], ["C", 0.5, 0.1667, 0.0708], ["C", 0.6667, 0.5, 0.0708], ["C", 0.8333, 0.8333, 0.0708], ["C", 0.6667, 1.0, 0.0708], ["C", 0.8333, 0.3333, 0.0708], ["C", 0.0, 0.6667, 0.0708], ["C", 0.0, 0.1667, 0.0708], ["Si", 0.1667, 0.5, 0.1135], ["Si", 0.3333, 0.8333, 0.1135], ["Si", 0.1667, 1.0, 0.1135], ["Si", 0.3333, 0.3333, 0.1135], ["Si", 0.5, 0.6667, 0.1135], ["Si", 0.5, 0.1667, 0.1135], ["Si", 0.6667, 0.5, 0.1135], ["Si", 0.8333, 0.8333, 0.1135], ["Si", 0.6667, 1.0, 0.1135], ["Si", 0.8333, 0.3333, 0.1135], ["Si", 0.0, 0.6667, 0.1135], ["Si", 0.0, 0.1667, 0.1135], ["C", 0.1667, 0.6667, 0.1277], ["C", 0.3333, 0.0, 0.1277], ["C", 0.1667, 0.1667, 0.1277], ["C", 0.3333, 0.5, 0.1277], ["C", 0.5, 0.8333, 0.1277], ["C", 0.5, 0.3333, 0.1277], ["C", 0.6667, 0.6667, 0.1277], ["C", 0.8333, 0.0, 0.1277], ["C", 0.6667, 0.1667, 0.1277], ["C", 0.8333, 0.5, 0.1277], ["C", 0.0, 0.8333, 0.1277], ["C", 0.0, 0.3333, 0.1277], ["Si", 0.1667, 0.6667, 0.1703], ["Si", 0.3333, 0.0, 0.1703], ["Si", 0.1667, 0.1667, 0.1703], ["Si", 0.3333, 0.5, 0.1703], ["Si", 0.5, 0.8333, 0.1703], ["Si", 0.5, 0.3333, 0.1703], ["Si", 0.6667, 0.6667, 0.1703], ["Si", 0.8333, 0.0, 0.1703], ["Si", 0.6667, 0.1667, 0.1703], ["Si", 0.8333, 0.5, 0.1703], ["Si", 0.0, 0.8333, 0.1703], ["Si", 0.0, 0.3333, 0.1703], ["C", 1.0, 0.5, 0.1844], ["C", 0.1667, 0.8333, 0.1844], ["C", 0.0, 0.0, 0.1844], ["C", 0.1667, 0.3333, 0.1844], ["C", 0.3333, 0.6667, 0.1844], ["C", 0.3333, 0.1667, 0.1844], ["C", 0.5, 0.5, 0.1844], ["C", 0.6667, 0.8333, 0.1844], ["C", 0.5, 1.0, 0.1844], ["C", 0.6667, 0.3333, 0.1844], ["C", 0.8333, 0.6667, 0.1844], ["C", 0.8333, 0.1667, 0.1844], ["Si", 1.0, 0.5, 0.2271], ["Si", 0.1667, 0.8333, 0.2271], ["Si", 0.0, 0.0, 0.2271], ["Si", 0.1667, 0.3333, 0.2271], ["Si", 0.3333, 0.6667, 0.2271], ["Si", 0.3333, 0.1667, 0.2271], ["Si", 0.5, 0.5, 0.2271], ["Si", 0.6667, 0.8333, 0.2271], ["Si", 0.5, 1.0, 0.2271], ["Si", 0.6667, 0.3333, 0.2271], ["Si", 0.8333, 0.6667, 0.2271], ["Si", 0.8333, 0.1667, 0.2271], ["C", 0.1667, 0.6667, 0.2413], ["C", 0.3333, 0.0, 0.2413], ["C", 0.1667, 0.1667, 0.2413], ["C", 0.3333, 0.5, 0.2413], ["C", 0.5, 0.8333, 0.2413], ["C", 0.5, 0.3333, 0.2413], ["C", 0.6667, 0.6667, 0.2413], ["C", 0.8333, 0.0, 0.2413], ["C", 0.6667, 0.1667, 0.2413], ["C", 0.8333, 0.5, 0.2413], ["C", 0.0, 0.8333, 0.2413], ["C", 0.0, 0.3333, 0.2413], ["H", 0.1667, 0.6667, 0.2654], ["H", 0.3333, 0.0, 0.2654], ["H", 0.1667, 0.1667, 0.2654], ["H", 0.3333, 0.5, 0.2654], ["H", 0.5, 0.8333, 0.2654], ["H", 0.5, 0.3333, 0.2654], ["H", 0.6667, 0.6667, 0.2654], ["H", 0.8333, 0.0, 0.2654], ["H", 0.6667, 0.1667, 0.2654], ["H", 0.8333, 0.5, 0.2654], ["H", 0.0, 0.8333, 0.2654], ["H", 0.0, 0.3333, 0.2654], ["O", 0.5529, 0.3236, 0.7093], ["O", 0.7969, 0.1558, 0.81], ["Ta", 0.7042, 0.959, 0.8029], ["Ho", 0.5689, 0.7026, 0.7491], ["O", 0.1282, 0.9045, 0.903], ["O", 0.4254, 0.1155, 0.9094], ["Ho", 0.3999, 0.3212, 0.7424], ["O", 0.1185, 0.4802, 0.7064], ["Ta", 0.2472, 0.0638, 0.9287], ["O", 0.8161, 0.6838, 0.9659], ["O", 0.6851, 0.8838, 0.843], ["O", 0.9295, 0.1259, 0.895], ["O", 0.6688, 0.3301, 0.6558], ["O", 0.6305, 0.9756, 0.9113], ["Ta", 0.4648, 0.8078, 0.9306], ["Ho", 0.7455, 0.1112, 0.8697], ["Ho", 0.9598, 0.7375, 0.7487], ["O", 0.8608, 0.0784, 0.7096], ["Ta", 0.1319, 0.5455, 0.7472], ["O", 0.8938, 0.5369, 0.709], ["O", 0.556, 0.8624, 0.7157], ["Ho", 0.0178, 0.1051, 0.7476], ["Ho", 0.4742, 0.2771, 0.8705], ["O", 0.1749, 0.443, 0.9024], ["O", 0.3056, 0.6584, 0.6571], ["O", 0.8176, 0.1559, 0.6548], ["O", 0.4663, 0.4941, 0.7823], ["O", 0.1601, 0.3066, 0.6545], ["Ho", 0.1175, 0.2796, 0.8717], ["Ho", 0.1584, 0.7613, 0.8709], ["O", 0.2389, 0.2203, 0.7832], ["O", 0.4791, 0.9652, 0.9631], ["Ho", 0.6929, 0.5504, 0.6916], ["O", 0.5195, 0.013, 0.6561], ["Ho", 0.3931, 0.902, 0.7431], ["O", 0.672, 0.8516, 0.6563], ["O", 0.9989, 0.5366, 0.9631], ["Ho", 0.9713, 0.3975, 0.8087], ["O", 0.1534, 0.3456, 0.9628], ["Ho", 0.342, 0.451, 0.9333], ["O", 0.185, 0.4133, 0.8239], ["Ho", 0.0973, 0.673, 0.6804], ["Ta", 0.5055, 0.1668, 0.6826], ["O", 0.1714, 0.8664, 0.6544], ["O", 0.4578, 0.4681, 0.848], ["Ho", 0.8825, 0.3343, 0.6898], ["O", 0.6546, 0.2594, 0.8537], ["O", 0.533, 0.8876, 0.7824], ["Ta", 0.8311, 0.44, 0.8717], ["O", 0.6586, 0.1474, 0.7032], ["O", 0.6827, 0.4904, 0.8812], ["Ho", 0.6521, 0.686, 0.8755], ["Ta", 0.3377, 0.3861, 0.8131], ["O", 0.3433, 0.6638, 0.9618], ["O", 0.051, 0.3524, 0.7641], ["O", 0.8249, 0.7922, 0.9049], ["O", 0.2877, 0.2, 0.8367], ["O", 0.5068, 0.5061, 0.6562], ["O", 0.4997, 0.4936, 0.965], ["Ho", 0.9924, 0.3793, 0.9322], ["O", 0.0346, 0.9373, 0.7244], ["O", 0.989, 0.4796, 0.6527], ["O", 0.8057, 0.9197, 0.7748], ["O", 0.2487, 0.9235, 0.8354], ["O", 0.465, 0.5223, 0.7186], ["O", 0.0606, 0.917, 0.7872], ["O", 0.1736, 0.8694, 0.9607], ["O", 0.0284, 0.0131, 0.9597], ["O", 0.3605, 0.1715, 0.6545], ["O", 0.3262, 0.7954, 0.9041], ["O", 0.4971, 0.6673, 0.9097], ["O", 0.9841, 0.9941, 0.6532], ["O", 0.1681, 0.7429, 0.7291], ["Ho", 0.8365, 0.9672, 0.9322], ["O", 0.8528, 0.6644, 0.6556], ["Ta", 0.2371, 0.0359, 0.8039], ["O", 0.8299, 0.1725, 0.9606], ["O", 0.3418, 0.1696, 0.9644], ["O", 0.2592, 0.2278, 0.9067], ["Ho", 0.9664, 0.7166, 0.934], ["Ho", 0.3098, 0.4771, 0.6825], ["O", 0.9541, 0.5688, 0.8411], ["O", 0.2076, 0.2389, 0.7168], ["O", 0.355, 0.0359, 0.7078], ["Ho", 0.6208, 0.1686, 0.9389], ["O", 0.7848, 0.2927, 0.9052], ["O", 0.6456, 0.8373, 0.9622], ["O", 0.3246, 0.6498, 0.7571], ["O", 0.9808, 0.5722, 0.9], ["Ho", 0.1499, 0.0509, 0.6841], ["O", 0.3724, 0.0551, 0.7753], ["Ta", 0.6933, 0.9915, 0.6864], ["O", 0.0135, 0.5758, 0.776], ["O", 0.6746, 0.3494, 0.9647], ["O", 0.9352, 0.3265, 0.857], ["O", 0.7439, 0.6713, 0.735]]}, "structure_after_r2scan": {"lattice_angstrom": [[9.228, 5.328, 0.0], [-9.228, 5.328, 0.0], [0.0, 0.0, 44.356]], "sites_fractional": [["Si", 0.997, 0.494, 0.6158], ["Si", 0.1657, 0.8382, 0.6177], ["Si", 0.9966, 0.9963, 0.6175], ["Si", 0.1644, 0.325, 0.6179], ["Si", 0.3273, 0.6626, 0.62], ["Si", 0.3382, 0.1667, 0.6172], ["Si", 0.502, 0.5005, 0.6192], ["Si", 0.668, 0.8325, 0.6185], ["Si", 0.5021, 0.998, 0.6178], ["Si", 0.6695, 0.3325, 0.6181], ["Si", 0.8364, 0.6659, 0.619], ["Si", 0.8317, 0.1616, 0.6177], ["C", 0.1648, 0.6671, 0.6046], ["C", 0.3363, 0.9997, 0.6037], ["C", 0.1687, 0.1623, 0.6036], ["C", 0.3324, 0.4982, 0.6051], ["C", 0.4977, 0.8288, 0.6053], ["C", 0.503, 0.3345, 0.6044], ["C", 0.6682, 0.6665, 0.6049], ["C", 0.8314, 0.9977, 0.6032], ["C", 0.667, 0.1653, 0.6037], ["C", 0.8324, 0.4979, 0.6034], ["C", 0.9989, 0.8319, 0.6032], ["C", 0.9991, 0.3279, 0.6034], ["Si", 0.1664, 0.6671, 0.5614], ["Si", 0.3338, 0.9999, 0.561], ["Si", 0.1673, 0.1657, 0.5612], ["Si", 0.3333, 0.5, 0.5619], ["Si", 0.4993, 0.8321, 0.5618], ["Si", 0.5006, 0.3338, 0.5614], ["Si", 0.6671, 0.6669, 0.5618], ["Si", 0.8328, 0.9994, 0.561], ["Si", 0.6668, 0.1666, 0.5611], ["Si", 0.8326, 0.4996, 0.5611], ["Si", 0.9995, 0.8327, 0.5611], ["Si", 0.9995, 0.3318, 0.561], ["C", 0.1667, 0.5, 0.547], ["C", 0.3333, 0.8333, 0.547], ["C", 0.1667, 1.0, 0.547], ["C", 0.3333, 0.3333, 0.547], ["C", 0.5, 0.6667, 0.547], ["C", 0.5, 0.1667, 0.547], ["C", 0.6667, 0.5, 0.547], ["C", 0.8333, 0.8333, 0.547], ["C", 0.6667, 1.0, 0.547], ["C", 0.8333, 0.3333, 0.547], ["C", 0.0, 0.6667, 0.547], ["C", 0.0, 0.1667, 0.547], ["Si", 0.1667, 0.5, 0.5043], ["Si", 0.3333, 0.8333, 0.5043], ["Si", 0.1667, 1.0, 0.5043], ["Si", 0.3333, 0.3333, 0.5043], ["Si", 0.5, 0.6667, 0.5043], ["Si", 0.5, 0.1667, 0.5043], ["Si", 0.6667, 0.5, 0.5043], ["Si", 0.8333, 0.8333, 0.5043], ["Si", 0.6667, 1.0, 0.5043], ["Si", 0.8333, 0.3333, 0.5043], ["Si", 0.0, 0.6667, 0.5043], ["Si", 0.0, 0.1667, 0.5043], ["C", 0.1667, 0.6667, 0.4901], ["C", 0.3333, 0.0, 0.4901], ["C", 0.1667, 0.1667, 0.4901], ["C", 0.3333, 0.5, 0.4901], ["C", 0.5, 0.8333, 0.4901], ["C", 0.5, 0.3333, 0.4901], ["C", 0.6667, 0.6667, 0.4901], ["C", 0.8333, 0.0, 0.4901], ["C", 0.6667, 0.1667, 0.4901], ["C", 0.8333, 0.5, 0.4901], ["C", 0.0, 0.8333, 0.4901], ["C", 0.0, 0.3333, 0.4901], ["Si", 0.1667, 0.6667, 0.4475], ["Si", 0.3333, 0.0, 0.4475], ["Si", 0.1667, 0.1667, 0.4475], ["Si", 0.3333, 0.5, 0.4475], ["Si", 0.5, 0.8333, 0.4475], ["Si", 0.5, 0.3333, 0.4475], ["Si", 0.6667, 0.6667, 0.4475], ["Si", 0.8333, 0.0, 0.4475], ["Si", 0.6667, 0.1667, 0.4475], ["Si", 0.8333, 0.5, 0.4475], ["Si", 0.0, 0.8333, 0.4475], ["Si", 0.0, 0.3333, 0.4475], ["C", 1.0, 0.5, 0.4335], ["C", 0.1667, 0.8333, 0.4335], ["C", 0.0, 0.0, 0.4335], ["C", 0.1667, 0.3333, 0.4335], ["C", 0.3333, 0.6667, 0.4335], ["C", 0.3333, 0.1667, 0.4335], ["C", 0.5, 0.5, 0.4335], ["C", 0.6667, 0.8333, 0.4335], ["C", 0.5, 1.0, 0.4335], ["C", 0.6667, 0.3333, 0.4335], ["C", 0.8333, 0.6667, 0.4335], ["C", 0.8333, 0.1667, 0.4335], ["Si", 1.0, 0.5, 0.3908], ["Si", 0.1667, 0.8333, 0.3908], ["Si", 0.0, 0.0, 0.3908], ["Si", 0.1667, 0.3333, 0.3908], ["Si", 0.3333, 0.6667, 0.3908], ["Si", 0.3333, 0.1667, 0.3908], ["Si", 0.5, 0.5, 0.3908], ["Si", 0.6667, 0.8333, 0.3908], ["Si", 0.5, 1.0, 0.3908], ["Si", 0.6667, 0.3333, 0.3908], ["Si", 0.8333, 0.6667, 0.3908], ["Si", 0.8333, 0.1667, 0.3908], ["C", 0.1667, 0.6667, 0.3765], ["C", 0.3333, 0.0, 0.3765], ["C", 0.1667, 0.1667, 0.3765], ["C", 0.3333, 0.5, 0.3765], ["C", 0.5, 0.8333, 0.3765], ["C", 0.5, 0.3333, 0.3765], ["C", 0.6667, 0.6667, 0.3765], ["C", 0.8333, 0.0, 0.3765], ["C", 0.6667, 0.1667, 0.3765], ["C", 0.8333, 0.5, 0.3765], ["C", 0.0, 0.8333, 0.3765], ["C", 0.0, 0.3333, 0.3765], ["H", 0.1667, 0.6667, 0.3524], ["H", 0.3333, 0.0, 0.3524], ["H", 0.1667, 0.1667, 0.3524], ["H", 0.3333, 0.5, 0.3524], ["H", 0.5, 0.8333, 0.3524], ["H", 0.5, 0.3333, 0.3524], ["H", 0.6667, 0.6667, 0.3524], ["H", 0.8333, 0.0, 0.3524], ["H", 0.6667, 0.1667, 0.3524], ["H", 0.8333, 0.5, 0.3524], ["H", 0.0, 0.8333, 0.3524], ["H", 0.0, 0.3333, 0.3524], ["Si", 0.9982, 0.5096, 0.9997], ["Si", 0.1689, 0.8415, 0.9983], ["Si", 0.006, 0.0024, 0.9979], ["Si", 0.1646, 0.3363, 0.0], ["Si", 0.3334, 0.6644, 0.9999], ["Si", 0.3364, 0.1715, 0.0013], ["Si", 0.5016, 0.5007, 0.0009], ["Si", 0.6623, 0.831, 0.9994], ["Si", 0.4943, 0.9911, 0.0002], ["Si", 0.6672, 0.338, 0.9999], ["Si", 0.8288, 0.6707, 0.0011], ["Si", 0.8334, 0.1674, 0.9986], ["C", 0.1693, 0.6726, 0.0126], ["C", 0.3343, 0.0024, 0.0138], ["C", 0.1672, 0.1698, 0.0135], ["C", 0.3318, 0.4995, 0.0144], ["C", 0.4979, 0.8304, 0.0147], ["C", 0.5012, 0.3347, 0.015], ["C", 0.6638, 0.669, 0.0152], ["C", 0.8351, 0.0004, 0.0119], ["C", 0.6643, 0.1641, 0.0124], ["C", 0.8321, 0.5038, 0.0146], ["C", 0.0021, 0.8365, 0.0138], ["C", 0.9973, 0.3374, 0.013], ["Si", 0.1672, 0.6681, 0.0562], ["Si", 0.3333, 0.0001, 0.0567], ["Si", 0.1665, 0.167, 0.0565], ["Si", 0.333, 0.4999, 0.0567], ["Si", 0.4996, 0.8323, 0.0569], ["Si", 0.5003, 0.3335, 0.0571], ["Si", 0.6659, 0.6672, 0.057], ["Si", 0.8338, 0.9997, 0.0558], ["Si", 0.6661, 0.1658, 0.0561], ["Si", 0.833, 0.5005, 0.0568], ["Si", 0.0007, 0.8341, 0.0564], ["Si", 0.9991, 0.334, 0.0562], ["C", 0.1667, 0.5, 0.0708], ["C", 0.3333, 0.8333, 0.0708], ["C", 0.1667, 1.0, 0.0708], ["C", 0.3333, 0.3333, 0.0708], ["C", 0.5, 0.6667, 0.0708], ["C", 0.5, 0.1667, 0.0708], ["C", 0.6667, 0.5, 0.0708], ["C", 0.8333, 0.8333, 0.0708], ["C", 0.6667, 1.0, 0.0708], ["C", 0.8333, 0.3333, 0.0708], ["C", 0.0, 0.6667, 0.0708], ["C", 0.0, 0.1667, 0.0708], ["Si", 0.1667, 0.5, 0.1135], ["Si", 0.3333, 0.8333, 0.1135], ["Si", 0.1667, 1.0, 0.1135], ["Si", 0.3333, 0.3333, 0.1135], ["Si", 0.5, 0.6667, 0.1135], ["Si", 0.5, 0.1667, 0.1135], ["Si", 0.6667, 0.5, 0.1135], ["Si", 0.8333, 0.8333, 0.1135], ["Si", 0.6667, 1.0, 0.1135], ["Si", 0.8333, 0.3333, 0.1135], ["Si", 0.0, 0.6667, 0.1135], ["Si", 0.0, 0.1667, 0.1135], ["C", 0.1667, 0.6667, 0.1277], ["C", 0.3333, 0.0, 0.1277], ["C", 0.1667, 0.1667, 0.1277], ["C", 0.3333, 0.5, 0.1277], ["C", 0.5, 0.8333, 0.1277], ["C", 0.5, 0.3333, 0.1277], ["C", 0.6667, 0.6667, 0.1277], ["C", 0.8333, 0.0, 0.1277], ["C", 0.6667, 0.1667, 0.1277], ["C", 0.8333, 0.5, 0.1277], ["C", 0.0, 0.8333, 0.1277], ["C", 0.0, 0.3333, 0.1277], ["Si", 0.1667, 0.6667, 0.1703], ["Si", 0.3333, 0.0, 0.1703], ["Si", 0.1667, 0.1667, 0.1703], ["Si", 0.3333, 0.5, 0.1703], ["Si", 0.5, 0.8333, 0.1703], ["Si", 0.5, 0.3333, 0.1703], ["Si", 0.6667, 0.6667, 0.1703], ["Si", 0.8333, 0.0, 0.1703], ["Si", 0.6667, 0.1667, 0.1703], ["Si", 0.8333, 0.5, 0.1703], ["Si", 0.0, 0.8333, 0.1703], ["Si", 0.0, 0.3333, 0.1703], ["C", 1.0, 0.5, 0.1844], ["C", 0.1667, 0.8333, 0.1844], ["C", 0.0, 0.0, 0.1844], ["C", 0.1667, 0.3333, 0.1844], ["C", 0.3333, 0.6667, 0.1844], ["C", 0.3333, 0.1667, 0.1844], ["C", 0.5, 0.5, 0.1844], ["C", 0.6667, 0.8333, 0.1844], ["C", 0.5, 1.0, 0.1844], ["C", 0.6667, 0.3333, 0.1844], ["C", 0.8333, 0.6667, 0.1844], ["C", 0.8333, 0.1667, 0.1844], ["Si", 1.0, 0.5, 0.2271], ["Si", 0.1667, 0.8333, 0.2271], ["Si", 0.0, 0.0, 0.2271], ["Si", 0.1667, 0.3333, 0.2271], ["Si", 0.3333, 0.6667, 0.2271], ["Si", 0.3333, 0.1667, 0.2271], ["Si", 0.5, 0.5, 0.2271], ["Si", 0.6667, 0.8333, 0.2271], ["Si", 0.5, 1.0, 0.2271], ["Si", 0.6667, 0.3333, 0.2271], ["Si", 0.8333, 0.6667, 0.2271], ["Si", 0.8333, 0.1667, 0.2271], ["C", 0.1667, 0.6667, 0.2413], ["C", 0.3333, 0.0, 0.2413], ["C", 0.1667, 0.1667, 0.2413], ["C", 0.3333, 0.5, 0.2413], ["C", 0.5, 0.8333, 0.2413], ["C", 0.5, 0.3333, 0.2413], ["C", 0.6667, 0.6667, 0.2413], ["C", 0.8333, 0.0, 0.2413], ["C", 0.6667, 0.1667, 0.2413], ["C", 0.8333, 0.5, 0.2413], ["C", 0.0, 0.8333, 0.2413], ["C", 0.0, 0.3333, 0.2413], ["H", 0.1667, 0.6667, 0.2654], ["H", 0.3333, 0.0, 0.2654], ["H", 0.1667, 0.1667, 0.2654], ["H", 0.3333, 0.5, 0.2654], ["H", 0.5, 0.8333, 0.2654], ["H", 0.5, 0.3333, 0.2654], ["H", 0.6667, 0.6667, 0.2654], ["H", 0.8333, 0.0, 0.2654], ["H", 0.6667, 0.1667, 0.2654], ["H", 0.8333, 0.5, 0.2654], ["H", 0.0, 0.8333, 0.2654], ["H", 0.0, 0.3333, 0.2654], ["O", 0.5593, 0.3151, 0.7095], ["O", 0.789, 0.1408, 0.8109], ["Ta", 0.7155, 0.9461, 0.8033], ["Ho", 0.566, 0.6832, 0.749], ["O", 0.1334, 0.8916, 0.9027], ["O", 0.4337, 0.1069, 0.9101], ["Ho", 0.4021, 0.3081, 0.7412], ["O", 0.1109, 0.462, 0.7059], ["Ta", 0.2548, 0.0523, 0.9285], ["O", 0.8209, 0.6851, 0.9654], ["O", 0.6929, 0.8687, 0.8434], ["O", 0.932, 0.1085, 0.8943], ["O", 0.6707, 0.3254, 0.6562], ["O", 0.6352, 0.9644, 0.9113], ["Ta", 0.4695, 0.7956, 0.931], ["Ho", 0.7504, 0.0979, 0.8697], ["Ho", 0.9626, 0.7197, 0.7476], ["O", 0.8657, 0.0591, 0.711], ["Ta", 0.1318, 0.5247, 0.747], ["O", 0.8962, 0.5367, 0.7078], ["O", 0.5602, 0.8478, 0.715], ["Ho", 0.027, 0.0931, 0.7471], ["Ho", 0.4801, 0.2662, 0.871], ["O", 0.1759, 0.4313, 0.9029], ["O", 0.3041, 0.6503, 0.6573], ["O", 0.8199, 0.1513, 0.6552], ["O", 0.4648, 0.4713, 0.7821], ["O", 0.1599, 0.3071, 0.6541], ["Ho", 0.1189, 0.2696, 0.8723], ["Ho", 0.1634, 0.746, 0.8721], ["O", 0.2461, 0.1904, 0.7819], ["O", 0.4805, 0.9617, 0.9626], ["Ho", 0.6909, 0.5433, 0.6911], ["O", 0.5149, 0.0079, 0.6554], ["Ho", 0.3973, 0.8796, 0.7421], ["O", 0.6741, 0.8473, 0.656], ["O", 0.9989, 0.5318, 0.9628], ["Ho", 0.9728, 0.3743, 0.8085], ["O", 0.1581, 0.3439, 0.9629], ["Ho", 0.3425, 0.4315, 0.9331], ["O", 0.1758, 0.3698, 0.8232], ["Ho", 0.1098, 0.6673, 0.6806], ["Ta", 0.5053, 0.1553, 0.6826], ["O", 0.1682, 0.8565, 0.6547], ["O", 0.447, 0.4439, 0.8489], ["Ho", 0.876, 0.3347, 0.6881], ["O", 0.6586, 0.2445, 0.8552], ["O", 0.5513, 0.8611, 0.7796], ["Ta", 0.8357, 0.4259, 0.8713], ["O", 0.6635, 0.1374, 0.7024], ["O", 0.688, 0.4805, 0.8793], ["Ho", 0.6535, 0.6722, 0.8762], ["Ta", 0.3379, 0.3559, 0.8127], ["O", 0.3438, 0.6601, 0.9621], ["O", 0.0588, 0.3333, 0.7642], ["O", 0.827, 0.7783, 0.9049], ["O", 0.3167, 0.1787, 0.8341], ["O", 0.5045, 0.5017, 0.6562], ["O", 0.5007, 0.4936, 0.965], ["Ho", 0.9977, 0.3738, 0.9334], ["O", 0.0419, 0.9226, 0.7247], ["O", 0.9893, 0.4805, 0.6525], ["O", 0.8443, 0.9307, 0.7789], ["O", 0.2586, 0.8979, 0.8358], ["O", 0.4648, 0.5084, 0.7183], ["O", 0.0771, 0.8818, 0.7868], ["O", 0.1734, 0.8656, 0.9605], ["O", 0.0225, 0.0079, 0.9604], ["O", 0.3591, 0.1643, 0.6553], ["O", 0.3308, 0.7824, 0.9041], ["O", 0.4986, 0.6523, 0.9104], ["O", 0.9884, 0.9936, 0.6535], ["O", 0.1719, 0.7253, 0.7291], ["Ho", 0.8377, 0.9528, 0.932], ["O", 0.8423, 0.6595, 0.6554], ["Ta", 0.2514, 0.0072, 0.8032], ["O", 0.8339, 0.1684, 0.9606], ["O", 0.3358, 0.1687, 0.9637], ["O", 0.2646, 0.215, 0.9052], ["Ho", 0.9695, 0.7075, 0.9341], ["Ho", 0.3094, 0.4688, 0.6821], ["O", 0.9588, 0.5486, 0.8404], ["O", 0.2117, 0.2251, 0.7157], ["O", 0.3606, 0.024, 0.7086], ["Ho", 0.6322, 0.1597, 0.9389], ["O", 0.7952, 0.2809, 0.9051], ["O", 0.6471, 0.8331, 0.9622], ["O", 0.326, 0.6322, 0.7564], ["O", 0.9816, 0.561, 0.9], ["Ho", 0.1493, 0.0342, 0.684], ["O", 0.39, 0.0238, 0.7763], ["Ta", 0.7035, 0.9848, 0.6869], ["O", 0.0066, 0.5477, 0.7746], ["O", 0.6697, 0.3388, 0.9636], ["O", 0.94, 0.311, 0.8568], ["O", 0.7459, 0.664, 0.7351]]}, "definitions": "The barrier for holes is the channel's valence edge less the insulator's, and that for electrons is the insulator's conduction edge less the channel's. By our own rule, the glass's valence edge passes over one filled level for every 20 anions, which in oxides usually puts it 0.2 to 0.7 eV under the highest, and with nitrogen can put it further. Its conduction edge passes over up to as many empty levels that are spread over fewer than ten atoms.", "run_times": ["r²SCAN and HSE06 on the channel's crystal in our DFT code (8 atoms): 8 s on 16 vCPUs (Intel Xeon).", "melt, quench and vibrations of the glass with PET-MAD, 6 runs (95 atoms): 1,827 to 1,907 s each on 4 vCPUs (AMD EPYC).", "r²SCAN relaxation of the glass in our DFT code, 6 runs (95 atoms): 103 to 598 s each on 16 vCPUs (AMD EPYC).", "levels of the glass in our DFT code, once with HSE06 and twice with dielectric-dependent PBE0, 6 runs (95 atoms): 207 to 459 s each on 16 vCPUs (AMD EPYC, Intel Xeon).", "melt and quench of the insulator on the channel with PET-MAD, 10 runs (264 atoms): 748 to 2,140 s each on 16 vCPUs (AMD EPYC, Intel Xeon).", "r²SCAN relaxation of the stack in our DFT code, 10 runs (360 atoms): 237 to 390 s each on 16 vCPUs (AMD EPYC, Intel Xeon)."]}